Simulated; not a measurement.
{"property": "how strain changes a hop's barrier", "host": "diamond", "formula": "C", "defect": "an interstitial Cl", "symbol": "Cl_i", "method": "Plane-wave PAW DFT, in a supercell of 256 sites with one k-point away from Γ, Gaussian smearing of 0.01 eV and no symmetry, at 0 K and without vibrations, dispersion or spin–orbit coupling. The starts are the lowest form and the highest saddle of the lowest path for long-range travel that a search with elastic bands had found in r²SCAN, without strain and with an older build. r²SCAN relaxed the atoms to 0.005 eV/Å without strain, and to 0.01 at each strain of the series. The saddle, to twice those forces, came from a minimum-mode search that tested its curvature and order once but not its ends, and was mostly followed by relaxations across that mode and our own Newton steps along it. HSE06 and PBEsol each moved the atoms again, without strain. Each method has its own lattice and elastic constants, and its cutoff's middle is 450 eV in r²SCAN, 390 eV in HSE06 and 390 eV in PBEsol. Each relaxed cell was searched for lower electronic states. A strained one starts from the unstrained structure and magnetic order, so another form may come lower under strain. Dipoles come from the stress less the perfect supercell's, averaged over the defect's own symmetry. Charged formation energies have Kumagai and Oba's correction, with r²SCAN's static permittivity and its slope in the strain. Their dipoles take the band edge's own slope, in place of the program's estimated offset. A barrier is a plain difference of energies.", "known_error": "This kind missed its check against measurements. The main methods missed five measured migration volumes, all small, by 93% of their mean size on average. Only one was in a host with a gap, germanium, where r²SCAN has the right sign but over twice the size. No saddle's anisotropy was checked. A migration volume can depend on the supercell's size, mostly in oxides and Ge. In r²SCAN a larger supercell changed 13 of 77 migration volumes by over 10% and 0.5 Å³, with a median of 19% among those. Ten of them were among the 32 in oxides, and two among the five in Ge.", "definitions": "Strain and stress are positive in tension. The conventional cell's a lies along x and its b in the plane of x and y, and tensors are listed as xx, yy, zz, yz, xz and xy. The elastic dipole is minus the formation energy's slope in the strain, with the atoms' chemical potentials fixed. The relaxation volume is that energy's slope in the pressure, where 1 Å³ is 6.24 meV/GPa. It's the crystal's change of volume at a fixed number of sites. An atom's listed neighbours are only its nearest, and may leave out bonds that are over about a tenth longer. A charged defect's values depend on where its electrons go, and have the Fermi level tied to the valence band's top unless they name the conduction band. Where a strain splits either edge, dipoles and slopes take its mean. The barrier is the saddle's energy over the lowest form's, which needn't lie beside it, and leaves out the defect's formation. The migration dipole is the saddle's less the mean over the lowest form's orientations, and a positive migration volume means that pressure raises the barrier. Under biaxial strain the crystal is a film on the named plane with a free face, and under uniaxial stress a bar along the named direction with free sides, both by linear elasticity. Slopes are for the printed orientation under each equivalent plane or direction. The series takes at each sign the one that lowers the energy most, as if the defect could turn, and does so for the form and the saddle separately, so it gives the easiest copy of this hop, which needn't be enough for long-range travel. The barrier's slopes hold only while a strain splits the lowest form's orientations by less than kT.", "notes": ["This charge needn't be the stable one at a given Fermi level.", "At a biaxial strain of -2% in r²SCAN, the lowest form may have changed its form, as an atom moved 0.32 Å."], "host_crystal": {"space_group": "Fd-3m", "a_b_c_Å": {"r²SCAN": [3.56, 3.56, 3.56], "HSE06": [3.545, 3.545, 3.545], "PBEsol": [3.554, 3.554, 3.554]}, "volume_per_atom_Å3": {"r²SCAN": 5.64, "HSE06": 5.57, "PBEsol": 5.61}, "bulk_modulus_GPa": {"r²SCAN": 451, "HSE06": 471, "PBEsol": 451}, "elastic_constants_in_r²SCAN_GPa": {"C11": 1113, "C12": 120, "C44": 588}, "band_gap_eV": {"r²SCAN": 4.36, "HSE06": 5.33, "PBEsol": 4.03}, "gap_under_pressure_meV_per_GPa": {"r²SCAN": 5.1, "HSE06": 5.3, "PBEsol": 5.0}}, "lowest_form": {"charge": 1, "net_spin_μB": 0, "structure_in_r²SCAN": {"point_group_within_0.04_Å": "2", "in_words": "One Cl lies between the sites, with 2 C at 1.51 Å and 2 C at 1.89 Å. One C has 2 C at 1.44 to 1.51 Å, 1 Cl at 1.51 Å and 1 C at 1.69 Å, and lies 0.57 Å from a site of C, which in the perfect crystal has 4 neighbours at a mean 1.54 Å. The host's other largest moves are C by 0.57 Å.", "nearest_atoms_Å": ["C 0.13 -0.38 0.64", "Cl -0.13 0.38 -0.64", "C -0.99 -1.06 1.24", "C -1.41 1.13 -0.90", "C 0.88 0.76 1.29", "C 0.96 -1.17 -0.60", "C -0.17 1.92 -1.73"]}, "Bader_charges_and_volumes_in_r²SCAN": "Cl -0.17 e and 8.8 Å³; C +0.02 e and 5.2 Å³", "elastic_dipole_eV": {"r²SCAN": [53.3, 49.9, 53.3, -24.0, 17.3, -24.0], "HSE06": [53.0, 50.2, 53.0, -24.5, 17.8, -24.5], "PBEsol": [51.1, 48.2, 51.1, -23.1, 16.5, -23.1]}, "relaxation_volume_Å3": {"r²SCAN": 18.5, "HSE06": 17.7, "PBEsol": 17.8}, "relaxation_volume_with_the_Fermi_level_at_the_conduction_band_Å3": {"r²SCAN": 19.3, "HSE06": 18.6, "PBEsol": 18.6}}, "saddle": {"charge": 1, "net_spin_μB": 0, "structure_in_r²SCAN": {"point_group_within_0.04_Å": "1", "in_words": "One Cl has 1 C at 1.45 Å and 2 C at 1.62 to 1.70 Å, and lies 0.69 Å from a site of C, which in the perfect crystal has 4 neighbours at a mean 1.54 Å. One C lies between the sites, with 2 C at 1.41 to 1.42 Å and 1 Cl at 1.45 Å. The host's other largest moves are C by 0.46 Å, C by 0.38 Å and C by 0.31 Å.", "nearest_atoms_Å": ["C 0.71 0.13 0.02", "Cl -0.71 -0.13 -0.02", "C 1.10 1.01 -1.01", "C 1.15 -0.91 0.89", "C -1.24 -1.08 -1.22", "C -1.20 1.15 0.99"]}, "Bader_charges_and_volumes_in_r²SCAN": "Cl -0.32 e and 9.2 Å³; C +0.12 e and 5.2 Å³", "elastic_dipole_eV": {"r²SCAN": [80.3, 39.3, 36.6, 10.6, 4.7, 2.7], "HSE06": [78.6, 40.2, 37.2, 11.6, 5.3, 3.6], "PBEsol": [76.9, 38.0, 35.0, 8.8, 4.4, 1.7]}, "relaxation_volume_Å3": {"r²SCAN": 18.5, "HSE06": 17.7, "PBEsol": 17.8}, "relaxation_volume_with_the_Fermi_level_at_the_conduction_band_Å3": {"r²SCAN": 19.3, "HSE06": 18.6, "PBEsol": 18.6}}, "hop": {"largest_moves_between_its_ends": "Cl by (0.0, 0.0, 0.9) Å", "barrier_eV": {"r²SCAN": 0.68, "HSE06": 0.82, "PBEsol": 0.73}, "migration_dipole_eV": {"r²SCAN": [28.2, -12.8, -15.5, 10.6, 4.7, 2.7], "HSE06": [26.5, -11.9, -14.9, 11.6, 5.3, 3.6], "PBEsol": [26.8, -12.1, -15.1, 8.8, 4.4, 1.7]}, "migration_volume_Å3": {"r²SCAN": 0.0, "HSE06": 0.0, "PBEsol": -0.1}, "slopes_of_the_barrier": {"meV_per_%_of_biaxial_strain": {"(0 0 1)": {"r²SCAN": -188, "HSE06": -183, "PBEsol": -186}, "(0 1 0)": {"r²SCAN": -154, "HSE06": -145, "PBEsol": -148}, "(1 0 0)": {"r²SCAN": 344, "HSE06": 331, "PBEsol": 342}}, "meV_per_%_of_strain_under_uniaxial_stress": {"[1 1 0]": {"r²SCAN": -120, "HSE06": -127, "PBEsol": -109}, "[1 -1 0]": {"r²SCAN": -65, "HSE06": -54, "PBEsol": -75}, "[1 0 -1]": {"r²SCAN": -28, "HSE06": -18, "PBEsol": -29}, "[0 1 1]": {"r²SCAN": 62, "HSE06": 47, "PBEsol": 81}, "[1 0 1]": {"r²SCAN": -124, "HSE06": -125, "PBEsol": -118}, "[0 1 -1]": {"r²SCAN": 277, "HSE06": 281, "PBEsol": 258}}}, "classical_rates_with_an_assumed_prefactor_of_1e13_per_s": {"at_400_°C": {"log10_of_hops_per_s": {"r²SCAN": 7.9, "HSE06": 6.9, "PBEsol": 7.6}, "factor_at_1_GPa_of_pressure": {"r²SCAN": 1.0, "HSE06": 1.0, "PBEsol": 1.0}, "range_of_the_methods_in_decades": 1.0}, "at_1000_°C": {"log10_of_hops_per_s": {"r²SCAN": 10.3, "HSE06": 9.8, "PBEsol": 10.1}, "factor_at_1_GPa_of_pressure": {"r²SCAN": 1.0, "HSE06": 1.0, "PBEsol": 1.0}, "range_of_the_methods_in_decades": 0.5}}}, "agreement_of_the_methods": "Each of the defect's volumes and slopes has 3 methods. Of the 13 that aren't close to zero, they agree on every sign, and their range is a median 6% of the largest size.", "series_in_r²SCAN": {"hydrostatic_pressure": {"volume_change_%": [-1.5, 0.0, 1.5], "pressure_GPa": [6.97, 0.0, -6.56], "lowest_form": {"mean_distance_from_Cl_to_its_2_nearest_C_Å": [1.506, 1.511, 1.516]}, "saddle": {"mean_distance_from_Cl_to_its_2_nearest_C_Å": [1.527, 1.533, 1.539]}, "barrier_eV": [0.682, 0.683, 0.683]}, "biaxial_strain_on_(0 0 1)_unless_another_is_named": {"strain_%": [-2.0, -1.0, 0.0, 1.0, 2.0], "stress_GPa": [-26.07, -12.54, 0.0, 11.62, 22.38], "volume_change_per_unit_strain": 1.78, "lowest_form": {"plane": ["(0 0 1)", "(0 0 1)", null, "(0 1 0)", "(0 1 0)"], "mean_distance_from_Cl_to_its_2_nearest_C_Å": [1.506, 1.505, 1.511, 1.517, 1.523]}, "saddle": {"plane": ["(1 0 0)", "(1 0 0)", null, "(0 0 1)", "(0 0 1)"], "mean_distance_from_Cl_to_its_2_nearest_C_Å": [1.518, 1.525, 1.533, 1.539, 1.546]}, "barrier_eV": [0.147, 0.37, 0.683, 0.527, 0.382]}, "uniaxial_stress_along_[1 1 0]_unless_another_is_named": {"strain_%": [-1.0, 0.0, 1.0], "stress_GPa": [-12.3, 0.0, 11.54], "volume_change_per_unit_strain": 0.88, "lowest_form": {"direction": ["[1 1 0]", null, "[1 -1 0]"], "mean_distance_from_Cl_to_its_2_nearest_C_Å": [1.509, 1.511, 1.515]}, "saddle": {"direction": ["[0 1 -1]", null, "[1 0 1]"], "mean_distance_from_Cl_to_its_2_nearest_C_Å": [1.531, 1.533, 1.537]}, "barrier_eV": [0.672, 0.683, 0.793]}}, "run_times": ["r²SCAN relaxation and search for lower states of the perfect supercell, in the DFT code (256 atoms): 114 s on 8 vCPUs (AMD EPYC).", "r²SCAN relaxation and search for lower states, in the DFT code, 2 runs (257 atoms): 114 to 131 s each on 8 vCPUs (AMD EPYC).", "r²SCAN relaxations and searches for lower states under strain of the perfect supercell, in the DFT code, 8 runs (256 atoms): 117 to 241 s each on 8 vCPUs (AMD EPYC).", "r²SCAN relaxations and searches for lower states under strain, in the DFT code (257 atoms): 656 s on 8 vCPUs (AMD EPYC).", "r²SCAN saddle search and search for lower states, in the DFT code (257 atoms): 475 s on 8 vCPUs (AMD EPYC).", "r²SCAN saddle searches and searches for lower states under strain, in the DFT code (257 atoms): 1,912 s on 8 vCPUs (AMD EPYC).", "HSE06 relaxation and search for lower states of the perfect supercell, in the DFT code (256 atoms): 571 s on 8 vCPUs (AMD EPYC).", "HSE06 relaxation and search for lower states, in the DFT code (257 atoms): 22 s on one H200.", "HSE06 saddle search and search for lower states, in the DFT code (257 atoms): 112 s on one H200.", "PBEsol relaxation and search for lower states of the perfect supercell, in the DFT code (256 atoms): 39 s on 8 vCPUs (AMD EPYC).", "PBEsol relaxation and search for lower states, in the DFT code (257 atoms): 69 s on 8 vCPUs (AMD EPYC).", "PBEsol saddle search and search for lower states, in the DFT code (257 atoms): 154 s on 8 vCPUs (AMD EPYC)."]}